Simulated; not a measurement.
{"formula": "La3ScO6", "space_group": "Cmc2_1", "property": "vacancy", "of": {"defect": "O vacancy", "site": ["O", "4a", 0, 0.4599, 0.7304], "charge": 0}, "method": {"name": "r²SCAN supercell, relaxed in a fixed cell", "program": "dft", "known_error": "In 25 pure metals the vacancy's energy was 0.3 eV from the measured one on average and up to 1.1 eV off, and O's in twelve oxides 0.8 eV and up to 1.9; no alloy or metallic compound was checked, and of magnetic compounds only two oxides, whose O vacancies were 0.3 and 0.9 eV too high."}, "notes": ["It is in a supercell of 80 atoms that repeats every 11.1 Å.", "In the compound the chemical potential of O is at most its element's, and wherever it is lower, the vacancy costs less by as much.", "Only the neutral defect was calculated, though in a crystal with a gap a charged one may cost less.", "An element's sites are numbered in the order in which the structure lists them.", "The remaining notes are on the crystal's structure and ground state.", "The gap in r²SCAN is typically 20 to 30% too narrow, by our tests."], "structure": {"cell": {"a": 9.439, "b": 11.848, "c": 5.83}, "sites": [["La", "4a", 0, 0.1046, 0], ["La", "8b", 0.1948, 0.393, 0.0387], ["Sc", "4a", 0, 0.3117, 0.5695], ["O", "4a", 0, 0.284, 0.2276], ["O", "4a", 0, 0.4599, 0.7304], ["O", "8b", 0.1539, 0.239, 0.7431], ["O", "8b", 0.1598, 0.0124, 0.2714]], "relaxed_in": "r²SCAN", "starting_structure": "a calculated one from the Alexandria database"}, "values": {"formation_energy_with_its_atom_put_in_its_element_eV": 6.65, "the_same_with_no_atom_moved_eV": 6.79, "element_as": "O₂ molecules", "change_of_net_moment_muB": 0.0}, "ground_state": {"method": "r²SCAN", "program": "dft", "energy_above_hull_meV_per_atom": 62, "magnetic_order": "none"}, "notes_on_the_results": {"notes": ["Of the sites that DFT relaxed, the cheapest is O2.", "Relaxing moves the nearest atom, Sc, by 0.11 Å outwards.", "The crystal's gap in r²SCAN is 4.37 eV, and the vacancy leaves 2.0 electrons in it, about 3.1 eV above the valence band.", "A learned potential (PET-OMat) gave DFT its first guesses, and found no other low minimum by pushing the atoms around this vacancy. Also relaxed: O3, 0.03 eV higher (its largest move is Sc's 0.15 Å and its highest filled level lies about 3.2 eV above the valence band); O4, 0.29 eV higher (its largest move is Sc's 0.12 Å and its highest filled level lies about 3.6 eV above the valence band); O1, 0.30 eV higher (its largest move is Sc's 0.08 Å and its highest filled level lies about 3.3 eV above the valence band).", "The remaining notes are on the crystal's structure and ground state.", "Another structure of this formula, one from the Materials Project in space group R-3, lies 18 meV per atom below the crystal."]}, "run_times": {"this_property": ["The learned potential PET-OMat, relaxations of a supercell with a vacancy (79 atoms, 4 defect positions): 72 s on 16 vCPUs (AMD EPYC).", "r²SCAN relaxation in a fixed cell, 6 runs (6 k-points): from 29 s (80 atoms, 5 steps) to 8.6 min (79 atoms, spin-polarised, 8 steps) on 16 vCPUs (Intel Xeon), summing to 13 min.", "r²SCAN single point, 14 runs (79 atoms): from 21 s (6 k-points) to 2.2 min (6 k-points, spin-polarised) on 16 vCPUs, summing to 19 min.", "r²SCAN single point, 2 runs (20 atoms): 28 s (24 k-points) and 45 s (64 k-points) on 4 vCPUs (Intel Xeon).", "Together these used 8.9 vCPU-hours.", "Its runs, timed or not, include those on the perfect crystal, but not any shared ones behind its element's energy."]}}